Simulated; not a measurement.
{"formula": "Na3Tm2BiS6", "space_group": "C2/m", "property": "Bader charges", "method": {"name": "r²SCAN, with Bader's analysis of the density", "program": "our DFT code", "known_error": "In our tests on ten compounds of lanthanides with 4f in the core, our DFT code's charge on the lanthanide was 0.03 to 0.08 e higher than VASP's, and no other element's differed by more."}, "notes": ["A Bader charge is not an oxidation state: in a salt it's usually smaller, and in an alloy it also counts how the atoms share the space.", "Our own script averages the atoms' charges, and gives any maximum of the density on a bond between two like atoms of a non-metal or metalloid to those atoms.", "The values leave out spin–orbit coupling.", "The remaining notes are on the crystal's structure and ground state.", "Tm is calculated as trivalent, with its 4f electrons held in the core, so their moment and levels are left out. Its PAW file is pslibrary's, regenerated with an added f projector that was set by agreement with VASP.", "Tm's empty 4f level may really lie below the conduction band, and narrow the gap.", "Without spin–orbit coupling, the gap in r²SCAN of a compound of Pb, Bi or Po can be far wider than the real one, as it is in PbTe and Bi₂Te₃.", "With spin–orbit coupling a gap in r²SCAN is usually too narrow, so it needn't be nearer the real one than the gap without.", "The ground state's values with spin–orbit coupling are our DFT code's without it, plus the changes that VASP finds in r²SCAN, since our DFT code can't add it with our PAW files that hold 4f electrons in the core."], "caution": "The crystal's structure or ground state is in some doubt; see the notes after the results.", "structure": {"cell": {"a": 6.868, "b": 11.896, "c": 7.016, "beta": 109.08}, "sites": [["Na", "2a", 0, 0, 0], ["Na", "4g", 0, 0.3368, 0], ["Tm", "4h", 0, 0.1671, 0.5], ["Bi", "2d", 0, 0.5, 0.5], ["S", "4i", 0.2318, 0, 0.7288], ["S", "8j", 0.2487, 0.3278, 0.7287]], "relaxed_in": "r²SCAN", "starting_structure": "a calculated one from the Alexandria database"}, "values": {"mean_charges_e": {"Na": 0.87, "Tm": 1.98, "Bi": 1.4, "S": -1.33}, "mean_basin_volumes_Å3": {"Na": 9.4, "Tm": 14.4, "Bi": 21.2, "S": 32.1}}, "ground_state": {"method": "r²SCAN", "program": "our DFT code", "energy_above_hull_meV_per_atom": 1, "magnetic_order_without_4f_moments": "none"}, "notes_on_the_results": {"notes": ["The remaining notes are on the crystal's structure and ground state.", "The ground state's band edges weren't searched for again with spin–orbit coupling, so its gap with that may be too wide."]}, "run_times": {"this_property": ["Our DFT code, r²SCAN single point with Bader charges (12 atoms, 160 k-points): 36 s on 4 vCPUs (Intel Xeon)."]}}